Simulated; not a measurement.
{"material": "amorphous SiO₂/largely crystalline HfO₂ with an oxide layer of 75% Ti and 25% Mo", "family": "dipole layers between amorphous silica and largely crystalline hafnia", "design": {"dopant": "Ti", "codopant": "Mo", "share": 25}, "added_cations_1e14_per_cm2": {"Mo": 1.81, "Ti": 5.44}, "method": "Learned potentials made this structure. NEP89 quenched the two films, and PET-MAD relaxed them, and then, with every mass set to 25 u, melted the middle of the stack at 5000 K, held it at 3200 K for 4.5 ps, cooled it to 1400 K in 9 ps and then to 100 K, and relaxed it. r²SCAN at 500 eV (PAW, Γ point, dipole correction) then relaxed it for up to 12 steps, towards 0.12 eV/Å. Atoms tagged 0 stayed where the potentials put them, and those tagged 2 moved as one body. The undoped stacks' and crystalline oxides' values were calculated beforehand in the DFT code, with the same PAW files. A threshold shift is the vacuum step of a blank, which is the same stack with a layer of HfO₂, less this stack's.", "check_against_measurements": "This method missed its check: for six elements, differences between mean shifts were 0.32 V off, where 0.25 was allowed and predicting no change gives 0.44. That supports a large change's direction, and not its size. The other quantities are unchecked. No measured shift was compared for Mo. Measured with Ti alone, in other stacks: about +0.25 V for 1 nm of its oxide (Maeng et al., Applied Physics Letters 96, 082905, 2010).", "limits": "There is no silicon channel, gate metal or fixed charge, and the layer was put at the interface by hand. The potentials have no explicit long-range electrostatics. PET-MAD's energies favour large dipoles more than r²SCAN's do, so it probably exaggerates differences between layers. The slab's free faces can set its gap. The melt's height is fixed by an assumed volume for each oxide, which the added thickness mostly repeats.", "note": "This is one small glass. Its step scatters from glass to glass by 0.6 to 1.2 V, depending on the layer, so only the mean of many is a prediction. A state's shares are as the DFT code divides it among the atoms, and another division would give other shares.", "zero_of_the_shifts": "The blank only adds HfO₂ to HfO₂, which should shift nothing, yet its vacuum step lies 0.26 ± 0.05 V from that of the stack with no layer, for an unknown cause. So the zero of these shifts is unsure by about that much, and those from the blank were mostly more negative than the measured ones. This layer's mean shift is negative from the blank and positive from the stack with no layer, so the calculation doesn't show which way it moves a threshold.", "threshold_shift_of_all_cells_V": {"mean": -0.128, "standard_error": 0.061, "cells": 125, "mean_from_the_stack_with_no_layer": 0.131}, "r2SCAN": {"vacuum_step_hafnia_less_silica_eV": -1.251, "slab_gap_eV": 2.921, "highest_filled_state_shares": {"Si": 0.0, "O": 0.94, "Hf": 0.04, "Ti": 0.02, "Mo": 0.0}, "lowest_empty_state_shares": {"Si": 0.01, "O": 0.39, "Hf": 0.02, "Ti": 0.05, "Mo": 0.53}, "threshold_shift_V": 0.004, "largest_force_left_eV_per_angstrom": 0.05, "dopants": {"Mo": {"effective_coordination_number": 3.86, "oxygen_bond_angstrom": 1.768, "share_of_its_oxygens_on_Si": 0.25, "share_of_its_oxygens_on_Hf": 0.25}, "Ti": {"effective_coordination_number": 4.79, "oxygen_bond_angstrom": 1.897, "share_of_its_oxygens_on_Si": 0.27, "share_of_its_oxygens_on_Hf": 0.5}}, "Si_O_Si_bridges": 43, "oxygens_on_one_Si": 10, "O_O_bonds": 0}, "structure_from_the_learned_potentials": {"cell_angstrom": [10.5, 10.5, 29.0], "elements": "Si O O O O O O Si O Si O O Si O Si Si O O O O O O O Si O Si Si Si O Si O O Si O Si O O O Si Si O O O O O O Si Si O O O O O O Si Si O O O O O Si Si O O O O Si O Si O Si Hf O O Hf O O Hf Hf Hf O O Hf O O Hf O O O O O O Hf Hf O O Hf O O O O O O O O Hf O O Hf O O Hf Hf O O Hf O O O O O O Hf O Hf O O O Hf O O O Hf Hf Hf Hf O O O O O Hf Hf O Ti Ti O O O Ti O O O O O Mo Ti O O Ti O Ti O O O O Mo O O", "tags": "11101010101011101001100101010110001111101001011000011100110100110100000121111222111222112121221211121112111222122122121122212111121221212121222211111111111111111111111111", "positions_angstrom": [[7.709, 3.959, 11.756], [1.656, 0.097, 11.376], [10.405, 6.479, 13.667], [4.388, 4.452, 5.951], [10.393, 8.262, 11.808], [7.135, 4.186, 5.884], [1.979, 8.042, 13.55], [8.097, 5.47, 6.26], [0.406, 8.378, 15.579], [2.338, 1.19, 5.696], [6.31, 1.344, 9.683], [5.652, 2.505, 7.328], [5.369, 7.375, 9.516], [6.764, 6.554, 9.809], [5.647, 8.48, 14.645], [0.326, 8.301, 8.32], [7.93, 8.831, 11.309], [5.387, 7.601, 7.929], [7.51, 8.94, 6.862], [6.12, 0.139, 12.047], [1.759, 6.432, 11.536], [2.685, 3.723, 7.663], [7.8, 0.941, 7.453], [3.376, 2.89, 11.076], [9.202, 10.196, 5.307], [6.098, 1.542, 11.278], [0.176, 9.542, 5.638], [0.895, 7.302, 12.61], [9.549, 5.746, 5.559], [1.813, 1.021, 12.689], [9.105, 3.93, 12.672], [5.148, 8.707, 5.667], [6.307, 1.23, 8.1], [0.181, 9.492, 7.252], [0.871, 0.162, 9.971], [3.346, 4.471, 10.878], [9.553, 8.007, 9.307], [3.927, 6.722, 9.858], [7.326, 5.261, 9.004], [5.132, 10.328, 5.923], [6.692, 4.924, 12.561], [1.743, 5.409, 5.723], [5.978, 4.854, 8.165], [2.152, 2.502, 12.064], [0.517, 6.892, 7.53], [3.398, 2.242, 9.569], [3.303, 6.041, 11.197], [0.481, 6.482, 5.956], [0.49, 7.967, 5.17], [2.345, 2.781, 5.238], [3.814, 0.568, 5.378], [5.484, 8.689, 10.454], [1.359, 9.202, 9.281], [0.999, 1.686, 9.338], [2.765, 4.144, 6.093], [6.256, 7.944, 6.598], [7.909, 4.321, 10.194], [4.164, 9.14, 14.853], [8.501, 5.274, 7.835], [4.782, 2.37, 11.669], [6.557, 0.323, 5.26], [7.849, 10.387, 6.191], [6.404, 9.089, 11.72], [3.926, 4.411, 13.746], [1.267, 0.123, 5.066], [9.789, 10.402, 10.312], [5.297, 0.058, 7.549], [2.272, 2.344, 8.409], [1.971, 1.234, 7.279], [5.749, 4.013, 6.774], [7.004, 6.656, 5.98], [9.397, 8.867, 10.695], [10.087, 2.222, 23.499], [4.718, 0.434, 16.904], [7.389, 3.967, 20.29], [0.448, 5.428, 19.836], [2.103, 0.406, 20.248], [3.689, 3.97, 23.926], [2.246, 7.469, 22.404], [4.837, 5.719, 23.492], [0.293, 0.987, 15.789], [5.227, 1.834, 14.931], [7.006, 7.506, 20.176], [10.085, 5.721, 23.507], [6.087, 5.72, 21.907], [6.129, 0.469, 23.873], [0.856, 2.165, 19.666], [2.686, 2.238, 18.433], [8.937, 7.472, 23.934], [1.958, 9.273, 18.285], [8.94, 0.478, 23.934], [2.74, 2.249, 15.432], [8.938, 3.97, 23.929], [4.836, 9.216, 23.497], [0.711, 9.372, 19.852], [0.836, 9.214, 21.922], [6.636, 9.554, 15.315], [3.39, 4.139, 18.749], [5.877, 3.936, 18.062], [0.88, 3.972, 23.872], [6.893, 6.266, 17.928], [1.909, 5.591, 18.479], [2.023, 3.912, 20.324], [3.364, 9.218, 22.11], [9.42, 6.559, 19.244], [10.121, 3.703, 19.478], [2.918, 7.423, 18.461], [8.616, 2.222, 22.11], [0.88, 0.471, 23.872], [7.502, 7.471, 22.4], [7.175, 1.618, 17.927], [3.689, 7.469, 23.924], [10.088, 9.22, 23.509], [6.175, 5.507, 19.764], [8.615, 9.223, 22.123], [3.361, 5.72, 22.108], [8.813, 0.389, 18.44], [0.843, 2.22, 21.916], [4.771, 3.844, 20.184], [7.378, 0.558, 20.253], [0.835, 5.724, 21.92], [3.368, 2.218, 22.115], [6.13, 3.976, 23.872], [6.225, 2.371, 19.681], [3.689, 0.467, 23.928], [6.051, 9.443, 19.808], [10.035, 0.601, 20.089], [4.903, 0.763, 19.68], [0.19, 1.361, 17.817], [7.503, 0.472, 22.406], [1.73, 7.515, 20.225], [8.614, 5.722, 22.119], [6.129, 7.466, 23.868], [6.692, 0.872, 16.08], [7.5, 3.972, 22.4], [3.402, 0.279, 18.432], [4.836, 2.219, 23.504], [7.257, 9.342, 18.223], [6.09, 2.226, 21.922], [8.566, 5.138, 15.194], [0.879, 7.472, 23.882], [6.09, 9.215, 21.915], [2.251, 3.969, 22.399], [2.252, 0.468, 22.401], [4.445, 6.072, 18.784], [5.338, 5.599, 13.62], [2.368, 8.556, 15.252], [7.743, 2.414, 14.886], [5.906, 4.429, 15.286], [0.597, 0.951, 13.756], [8.244, 7.601, 18.356], [2.078, 10.346, 15.931], [9.663, 9.016, 18.603], [4.344, 8.836, 18.995], [8.588, 7.463, 16.472], [0.355, 5.776, 16.437], [9.982, 6.856, 15.504], [4.136, 3.435, 15.203], [2.859, 7.374, 16.466], [3.181, 0.508, 13.394], [5.629, 5.281, 16.84], [10.372, 3.004, 15.335], [3.69, 0.679, 15.113], [4.317, 6.464, 12.394], [6.106, 8.282, 13.088], [8.905, 0.424, 16.264], [7.328, 2.404, 11.834], [8.945, 3.606, 14.491], [5.569, 6.903, 15.127], [3.817, 4.538, 16.695]]}, "structure_after_r2SCAN": {"cell_angstrom": [10.5, 10.5, 29.0], "elements": "Si O O O O O O Si O Si O O Si O Si Si O O O O O O O Si O Si Si Si O Si O O Si O Si O O O Si Si O O O O O O Si Si O O O O O O Si Si O O O O O Si Si O O O O Si O Si O Si Hf O O Hf O O Hf Hf Hf O O Hf O O Hf O O O O O O Hf Hf O O Hf O O O O O O O O Hf O O Hf O O Hf Hf O O Hf O O O O O O Hf O Hf O O O Hf O O O Hf Hf Hf Hf O O O O O Hf Hf O Ti Ti O O O Ti O O O O O Mo Ti O O Ti O Ti O O O O Mo O O", "tags": "11101010101011101001100101010110001111101001011000011100110100110100000121111222111222112121221211121112111222122122121122212111121221212121222211111111111111111111111111", "positions_angstrom": [[7.929, 3.923, 11.727], [1.936, 0.042, 11.299], [10.742, 6.494, 13.694], [4.388, 4.452, 5.951], [10.582, 8.256, 11.833], [7.135, 4.186, 5.884], [2.266, 8.145, 13.48], [8.097, 5.47, 6.26], [0.808, 8.389, 15.602], [2.338, 1.19, 5.696], [6.408, 1.319, 9.679], [5.652, 2.505, 7.328], [5.452, 7.39, 9.515], [6.825, 6.537, 9.801], [6.018, 8.456, 14.638], [0.326, 8.301, 8.32], [8.087, 8.828, 11.346], [5.387, 7.601, 7.929], [7.51, 8.94, 6.862], [6.278, 0.128, 12.048], [1.945, 6.419, 11.564], [2.685, 3.723, 7.663], [7.8, 0.941, 7.453], [3.533, 2.88, 11.025], [9.202, 10.196, 5.307], [6.258, 1.532, 11.276], [0.176, 9.542, 5.638], [1.152, 7.354, 12.617], [9.549, 5.746, 5.559], [2.133, 0.933, 12.631], [9.363, 3.902, 12.575], [5.148, 8.707, 5.667], [6.307, 1.23, 8.1], [0.181, 9.492, 7.252], [1.012, 0.135, 9.981], [3.496, 4.462, 10.868], [9.609, 8.02, 9.355], [4.022, 6.743, 9.873], [7.345, 5.231, 9.002], [5.132, 10.328, 5.923], [6.986, 4.964, 12.527], [1.743, 5.409, 5.723], [5.978, 4.854, 8.165], [2.359, 2.449, 12.051], [0.517, 6.892, 7.53], [3.464, 2.246, 9.517], [3.476, 6.023, 11.214], [0.481, 6.482, 5.956], [0.49, 7.967, 5.17], [2.345, 2.781, 5.238], [3.814, 0.568, 5.378], [5.629, 8.705, 10.441], [1.416, 9.182, 9.238], [1.058, 1.676, 9.369], [2.765, 4.144, 6.093], [6.256, 7.944, 6.598], [7.983, 4.275, 10.149], [4.553, 9.135, 14.837], [8.501, 5.274, 7.835], [4.95, 2.386, 11.607], [6.557, 0.323, 5.26], [7.849, 10.387, 6.191], [6.556, 9.081, 11.705], [4.316, 4.402, 13.715], [1.267, 0.123, 5.066], [9.955, 10.404, 10.418], [5.297, 0.058, 7.549], [2.272, 2.344, 8.409], [1.971, 1.234, 7.279], [5.749, 4.013, 6.774], [7.004, 6.656, 5.98], [9.554, 8.867, 10.757], [10.688, 2.148, 23.422], [5.212, 0.416, 16.816], [7.948, 3.886, 20.2], [1.041, 5.372, 19.765], [2.67, 0.327, 20.17], [4.29, 3.897, 23.848], [2.847, 7.396, 22.326], [5.438, 5.645, 23.414], [0.727, 0.952, 15.726], [5.694, 1.784, 14.824], [7.572, 7.433, 20.093], [10.686, 5.647, 23.43], [6.688, 5.646, 21.829], [6.73, 0.395, 23.796], [1.409, 2.108, 19.587], [3.237, 2.167, 18.354], [9.538, 7.399, 23.857], [2.491, 9.203, 18.198], [9.541, 0.404, 23.856], [3.215, 2.226, 15.362], [9.539, 3.896, 23.852], [5.436, 9.143, 23.42], [1.271, 9.292, 19.777], [1.437, 9.141, 21.845], [7.075, 9.508, 15.228], [3.957, 4.059, 18.669], [6.327, 3.804, 17.987], [1.481, 3.899, 23.794], [7.503, 6.082, 17.894], [2.492, 5.515, 18.402], [2.607, 3.843, 20.253], [3.965, 9.144, 22.032], [10.026, 6.537, 19.223], [10.697, 3.658, 19.434], [3.471, 7.35, 18.343], [9.217, 2.149, 22.032], [1.481, 0.398, 23.795], [8.103, 7.398, 22.323], [7.676, 1.537, 17.865], [4.289, 7.396, 23.847], [10.688, 9.147, 23.432], [6.72, 5.41, 19.709], [9.216, 9.15, 22.045], [3.962, 5.646, 22.031], [9.341, 0.322, 18.386], [1.444, 2.146, 21.839], [5.328, 3.799, 20.143], [7.946, 0.485, 20.179], [1.436, 5.65, 21.843], [3.968, 2.145, 22.038], [6.73, 3.902, 23.795], [6.764, 2.297, 19.612], [4.29, 0.394, 23.851], [6.58, 9.385, 19.743], [10.612, 0.532, 20.011], [5.454, 0.684, 19.603], [0.679, 1.35, 17.744], [8.104, 0.399, 22.328], [2.336, 7.448, 20.14], [9.215, 5.649, 22.042], [6.729, 7.392, 23.791], [7.163, 0.821, 16.019], [8.101, 3.899, 22.323], [3.936, 0.206, 18.361], [5.436, 2.146, 23.427], [7.774, 9.258, 18.172], [6.69, 2.152, 21.844], [9.035, 5.096, 15.188], [1.48, 7.398, 23.804], [6.69, 9.142, 21.838], [2.852, 3.895, 22.322], [2.853, 0.395, 22.324], [5.029, 6.008, 18.645], [5.658, 5.658, 13.574], [2.733, 8.567, 15.207], [8.191, 2.398, 14.872], [6.373, 4.414, 15.201], [0.944, 0.803, 13.714], [8.767, 7.528, 18.363], [2.522, 10.351, 15.886], [10.182, 8.96, 18.559], [4.897, 8.764, 18.888], [8.989, 7.448, 16.454], [0.794, 5.779, 16.468], [10.401, 6.846, 15.535], [4.63, 3.408, 15.138], [3.277, 7.335, 16.357], [3.528, 0.46, 13.311], [6.158, 5.213, 16.796], [10.845, 2.965, 15.163], [4.134, 0.671, 15.006], [4.53, 6.44, 12.376], [6.312, 8.217, 13.051], [9.366, 0.358, 16.218], [7.5, 2.381, 11.84], [9.374, 3.587, 14.416], [5.965, 6.887, 15.135], [4.322, 4.494, 16.621]]}, "run_times": ["melt and quench of 2 cells with the learned potential PET-MAD, 64 runs (170 atoms): 2,052 to 5,872 s each on 4 vCPUs (AMD EPYC, Intel Xeon).", "r²SCAN relaxation, 127 runs (170 atoms): 117 to 719 s each on 16 vCPUs (AMD EPYC, Intel Xeon).", "HSE06 single point, 4 runs (170 atoms): 478 to 1,026 s each on 16 vCPUs (AMD EPYC, Intel Xeon)."]}